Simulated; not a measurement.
{"formula": "RaAl(BO3)F2", "space_group": "P-62c", "property": "relaxed structure and formation energy", "method": {"name": "r²SCAN", "program": "dft", "known_error": "On oxides and halides in our tests, it missed measured formation enthalpies by 0.07 eV per atom and volumes by 1% on average."}, "notes": ["A learned potential took the relaxation's first steps, and DFT finished it. No distortion of lower symmetry was looked for, except any that an order of spins or orbitals brings, so the crystal may be unstable against one.", "The values with spin–orbit coupling rest on a further run, with no atom moved. All the others leave it out.", "The hull is built from a list of measured and predicted phases of these elements, in the same method. Most of those were relaxed by a learned potential and then loosely by DFT, which in a few left the potential's cell as it was.", "Nearly all the compounds of Ra from which the hull is built are copies of like elements' compounds, so a missing competing phase is likelier than usual.", "Radium has no stable isotope, so this crystal is radioactive.", "The gap in r²SCAN is typically 20 to 30% too narrow, by our tests."], "structure": {"cell": {"a": 4.945, "c": 9.661}, "sites": [["Ra", "2a", 0, 0, 0], ["Al", "2c", "1/3", "2/3", 0.25], ["B", "2d", "2/3", "1/3", 0.25], ["O", "6h", 0.3908, 0.054, 0.25], ["F", "4f", "1/3", "2/3", 0.059]], "relaxed_in": "r²SCAN", "before_relaxation": {"source": "a guess, made by putting other elements into another crystal's structure, with its cell estimated from like compounds, by learned potentials and a fit to DFT's volumes", "space_group": "P-62c", "cell": {"a": 5, "c": 9.614}, "sites": [["Ra", "2a", 0, 0, 0], ["Al", "2c", "1/3", "2/3", 0.25], ["B", "2d", "2/3", "1/3", 0.25], ["O", "6h", 0.3972, 0.0521, 0.25], ["F", "4f", "1/3", "2/3", 0.0553]]}}, "values": {"formation_energy_eV_per_atom": -3.424, "energy_above_hull_meV_per_atom": 0, "cohesive_energy_eV_per_atom": 6.12, "band_gap_eV": 6.66, "gap_is_direct": false, "least_direct_gap_eV": 6.83, "density_g_per_cm3": 5.68, "volume_Å3_per_atom": 12.79, "magnetic_order": "none", "formation_energy_with_spin_orbit_eV_per_atom": -3.422, "band_gap_with_spin_orbit_eV": 6.64, "least_direct_gap_with_spin_orbit_eV": 6.78, "dimensions_of_bonding": 3, "is_polar": false, "nearest_neighbours_Å": {"B–O": 1.37, "Al–O": 1.79, "Al–F": 1.85, "Ra–F": 2.91}, "neighbours": {"Ra": "6 F at 2.91 Å and 6 O at 3.02 Å", "Al": "3 O at 1.79 Å and 2 F at 1.85 Å [AlO₃F₂ trigonal bipyramid]", "B": "3 O at 1.37 Å", "O": "1 B at 1.37 Å, 1 Al at 1.79 Å (B–O–Al 129°) and 2 Ra at 3.02 Å", "F": "1 Al at 1.85 Å and 3 Ra at 2.91 Å"}, "shortest_distances_of_other_pairs_Å": {"Ra–Al": 3.74}, "lowest_mixture_of_other_formulas": [{"formula": "Ra4B11O20F", "space_group": "Cmc2_1", "share_of_atoms": 0.409, "formation_energy_eV_per_atom": -2.875, "structure_is_by_analogy": true}, {"formula": "Al2O3", "space_group": "R-3c", "share_of_atoms": 0.246, "formation_energy_eV_per_atom": -3.308, "structure_is_from": "the Materials Project"}, {"formula": "Ra3Al2F12", "space_group": "Pnnm", "share_of_atoms": 0.225, "formation_energy_eV_per_atom": -4.067, "structure_is_by_analogy": true}, {"formula": "RaF2", "space_group": "Fm-3m", "share_of_atoms": 0.119, "formation_energy_eV_per_atom": -4.072}], "energy_above_that_mixture_meV_per_atom": -31}, "notes_on_the_results": {"notes": ["Through its 6 O and 6 F, Ra shares faces with 2 Ra, edges with 6 Ra and 6 Al, and corners with 6 B. Through its 3 O and 2 F, Al shares edges with 6 Ra, and corners with 3 B. Through its 3 O, B shares corners with 6 Ra and 3 Al.", "The formation energy is relative to bcc Ra, fcc Al, α-rhombohedral B, O₂ molecules and F₂ molecules.", "Another structure of this formula, one built by analogy with a form of BaAlBO₃F₂, in space group P6_3/m, is level with the crystal, and has nearly the same volume.", "The relaxed crystal is itself among the listed phases, one built by analogy with a form of BaAlBO₃F₂.", "No moments survive from a start with parallel spins.", "The band gap is indirect, from H to Γ. The least direct gap lies at Γ."]}, "run_times": {"relaxation_and_ground_state": ["The learned potential PET-MAD, first guess at the structure, which DFT may not use (16 atoms): 10 s on 4 vCPUs (Intel Xeon).", "r²SCAN single point, 3 runs (16 atoms): from 8 s (32 k-points) to 46 s (75 k-points, spin-polarised) on 4 vCPUs (Intel Xeon), summing to 82 s.", "r²SCAN relaxation (16 atoms, 75 k-points, 8 steps): 85 s on 4 vCPUs (Intel Xeon).", "r²SCAN single point with band energies, 2 runs (16 atoms, 75 k-points): 19 s (bands at 27 k-points) and 42 s (bands at 57 k-points) on 4 vCPUs (Intel Xeon).", "r²SCAN+SOC single point with band energies (16 atoms, 32 k-points, bands at 11 k-points): 37 s on 16 vCPUs (Intel Xeon).", "Together these used 26 vCPU-minutes."]}}